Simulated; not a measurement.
{"formula": "NiPdCuSn", "space_group": "F-43m", "property": "plasma frequency and Fermi velocity", "method": {"name": "r²SCAN", "program": "The DFT code and BoltzTraP2 26.3.1", "known_error": "In our tests on 28 metals, its plasma frequencies missed the measured ones by 13% in the median and were mostly too high, most of all in the magnets Fe and FeSn, at 1.7 and 2.6 times the measured."}, "notes": ["BoltzTraP2 interpolated the bands from 120 irreducible k-points. The sums over the Fermi surface are at 300 K, without spin–orbit coupling. The plasma frequency is Drude's, unscreened. All electrons are taken to have one mean free path λ, which isn't calculated. Correlations that make electrons heavier are left out."], "structure": {"cell": {"a": 6.111}, "sites": [["Ni", "4a", 0, 0, 0], ["Pd", "4b", 0.5, 0.5, 0.5], ["Cu", "4c", 0.25, 0.25, 0.25], ["Sn", "4d", 0.75, 0.75, 0.75]], "relaxed_in": "r²SCAN", "starting_structure": "a calculated one from the Alexandria database"}, "values": {"plasma_frequency_eV": 7.16, "rms_fermi_velocity_1e5_m_per_s": 7.93, "resistivity_times_mean_free_path_1e-16_ohm_m2": 7.63}, "ground_state": {"method": "r²SCAN", "program": "dft", "energy_above_hull_meV_per_atom": 69, "magnetic_order": "none"}, "notes_on_the_results": {"notes": ["On their own k-mesh, these sums have 0.44 states per eV and atom at the Fermi level."]}, "run_times": {"this_property": ["r²SCAN single point with band energies, 3 runs (4 atoms, 9×9×9 k-mesh): from 12 s (bands at 56 k-points) to 30 s (bands at 320 k-points) on 4 vCPUs (Intel Xeon), summing to 58 s.", "BoltzTraP2, band interpolation and Boltzmann transport, 2 runs (4 atoms, 3 bands): 10 s (56 irreducible k-points) and 10 s (120 irreducible k-points) on 4 vCPUs (AMD EPYC).", "Together these used 5.2 vCPU-minutes."]}}